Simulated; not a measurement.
{"formula": "Ni9CuSn2", "space_group": "P4/mmm", "property": "magnetic ground state among collinear orders", "method": {"name": "r²SCAN", "program": "dft", "known_error": "On metals of V to Ni other than oxides and halides in our tests, it told rightly whether a magnet has a net moment or is an antiferromagnet in 82 of 96, made strong magnets' net moments 14% too large on average, and gave moments to 13 of 22 that have no magnetic order. Its competing phases and elements may have used any of our builds. Put on one zero, their energies agreed within 0.13 meV per atom in nine of ten, but about one magnetic run in fifty ended in another state."}, "notes": ["The moments are spins alone, and a site's is that within a sphere whose radius is about 0.4 of its atom's shortest bond.", "A label such as Ni1 counts that element's sites, in the structure's order.", "The values with spin–orbit coupling rest on a further run, with no atom moved and the spins started along c. All the others leave it out.", "Moments that are too large can reverse the polarisation's sign, as they do in iron.", "In our tests r²SCAN made most magnetic metals' net moments too large, a few by over half. A weak moment can be several times too large, and even a large one may not be real."], "caution": "Some of these results are doubtful; see the notes after them.", "values": {"magnetic_order": "ferromagnetic", "kind_of_order_is_decided_in_this_method": false, "net_moment_μB_per_formula_unit": 2.81, "magnetisation_T": 0.23, "site_moments_μB": {"Ni1": 0.73, "Ni2": 0.14, "Ni3": 0.18, "Ni4": 0.44, "Cu": 0.04}, "spin_polarisation_at_fermi_level_percent": -69, "with_spin_orbit": {"sizes_of_spin_moments_μB": {"Ni": {"from": 0.11, "to": 0.72}}, "net_spin_moment_μB_per_formula_unit": 2.68}, "without_it_on_the_same_k_points": {"sizes_of_spin_moments_μB": {"Ni": {"from": 0.12, "to": 0.72}}, "net_spin_moment_μB_per_formula_unit": 2.68}, "list_of_orders": [{"order": "parallel spins", "energy_meV_per_magnetic_atom": 0}, {"order": "spins opposed in none of the Ni1–Ni1 pairs at 3.65 Å, none of the Ni4–Ni4 pairs at 3.65 Å and all at 7.47 Å (0.5 to 0.7 μB on only 5/9 of the Ni)", "energy_meV_per_magnetic_atom": 1.8}, {"order": "spins opposed in all of the Ni1–Ni3 pairs at 3.54 Å and none of the Ni1–Ni1 pairs at 3.65 Å (0.2 μB on only 5/9 of the Ni)", "energy_meV_per_magnetic_atom": 39}]}, "structure": {"cell": {"a": 3.654, "c": 10.75}, "sites": [["Ni", "1a", 0, 0, 0], ["Ni", "2e", 0, 0.5, 0.5], ["Ni", "2g", 0, 0, 0.3289], ["Ni", "4i", 0, 0.5, 0.1528], ["Cu", "1c", 0.5, 0.5, 0], ["Sn", "2h", 0.5, 0.5, 0.3248]], "relaxed_in": "r²SCAN", "starting_structure": "a calculated one from the Alexandria database"}, "ground_state": {"method": "r²SCAN", "program": "dft", "energy_above_hull_meV_per_atom": 45}, "notes_on_the_results": {"notes": ["By their coarse meshes of k-points, the list's energies can be several meV off.", "The polarisation is averaged over about 0.1 eV, and is negative since it favours the minority spin.", "The magnetic order is undecided, since the lowest states are too close to rank with confidence. One of them has opposed spins and no net moment, and the values are for another.", "This is the lowest state found from 16 collinear starts. The list's distances and energies, per magnetic atom, are from rougher runs with fewer k-points, on the structure relaxed from parallel spins. With the full k-points, and relaxed only where that promised a gain, the best other state lies 3.0 meV per magnetic atom higher. The list leaves out further states, from +41 up. The atoms that count as magnetic here are 5/9 of the Ni."]}}